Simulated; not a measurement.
{"formula": "CaBi2O4", "space_group": "R3m", "property": "phonon spectrum", "method": {"name": "harmonic phonons by finite displacements in r²SCAN", "program": "Our DFT code for the forces and phonopy 4.13 for the interpolation, with our own scripts for the force constants and sums", "known_error": "In our tests of r²SCAN, 11 of 136 crystals with a measured structure had an imaginary mode, and in 7 crystals whose lowest mode was at 20i to 73i cm⁻¹, VASP's lay within 9 cm⁻¹ of it."}, "notes": ["The force constants are from frozen waves at 4 distinct wavevectors, on a superlattice that is at least 13 Å across.", "The LO–TO splitting is from Born charges and ε∞ found by perturbation theory in our DFT code with r²SCAN.", "The optical frequencies at Γ are without the shift of the longitudinal modes.", "The zone's boundary is listed only where a wave doubles the cell.", "The dispersion's lines are in the reciprocal axes of the conventional cell, and run from Γ up to the wave that doubles the primitive cell. A point with * is interpolated, which is least sure for the lowest branches, and can make a real mode imaginary. At ζ = 0 the longitudinal modes have their shift for that direction.", "A negative frequency is an imaginary one.", "Wavevectors q are in the reciprocal axes of the conventional cell.", "The vibrations are calculated without spin–orbit coupling, which can shift them with such heavy atoms.", "The remaining notes are on the crystal's structure and ground state.", "The gap in r²SCAN is typically 20 to 30% too narrow, by our tests.", "With spin–orbit coupling a gap in r²SCAN is usually too narrow, so it needn't be nearer the real one than the gap without."], "caution": "Some of these results are doubtful; see the notes after them.", "structure": {"cell": {"a": 7.008, "c": 17.048}, "sites": [["Ca", "3a", 0, 0, 0], ["Ca", "3a", 0, 0, 0.3758], ["Bi", "3a", 0, 0, 0.6188], ["Bi", "9b", 0.1683, 0.8317, 0.8306], ["O", "3a", 0, 0, 0.2381], ["O", "3a", 0, 0, 0.7474], ["O", "9b", 0.1536, 0.8464, 0.0891], ["O", "9b", 0.1787, 0.8213, 0.5831]], "relaxed_in": "r²SCAN", "starting_structure": "a calculated one from the Materials Project"}, "values": {"has_imaginary_modes": true, "most_imaginary_frequency_cm-1": -151, "most_imaginary_at": "q = (0, 1/2, 1)", "highest_frequency_cm-1": 534, "optical_frequencies_at_gamma_cm-1": [-127, -127, -91, -91, -80, 66, 68, 68, 76, 76, 78, 129, 129, 151, 171, 171, 205, 205, 205, 223, 248, 248, 271, 271, 278, 300, 300, 306, 317, 317, 318, 362, 362, 366, 384, 426, 430, 430, 526], "highest_longitudinal_frequency_at_gamma_cm-1": 534, "frequencies_at_zone_boundary_cm-1": {"q = (0, 1/2, 1)": [-151, -100, -97, 21, 37, 56, 59, 79, 95, 98, 98, 106, 107, 112, 150, 151, 157, 163, 176, 184, 193, 203, 214, 226, 246, 254, 262, 270, 290, 297, 309, 320, 324, 326, 357, 359, 400, 428, 429, 453, 493, 514], "q = (1/2, 0, 1/2)": [-143, -90, -39, 27, 41, 56, 56, 62, 78, 80, 92, 99, 104, 109, 121, 130, 143, 157, 171, 174, 185, 202, 215, 240, 242, 250, 267, 279, 283, 297, 305, 320, 335, 352, 360, 368, 398, 427, 428, 446, 503, 515], "q = (0, 0, 3/2)": [-133, -133, -128, -30, -30, 44, 52, 66, 66, 73, 73, 89, 89, 105, 118, 118, 160, 160, 161, 192, 192, 202, 226, 226, 231, 267, 283, 283, 297, 297, 317, 317, 317, 322, 371, 371, 381, 427, 427, 451, 506, 528]}, "dispersion_cm-1": {"(ζ, 0, 0)": {"ζ = 0": [-127, -103, -91, -80, -59, 0, 0, 0, 66, 68, 68, 76, 78, 93, 129, 131, 151, 171, 172, 205, 205, 223, 234, 248, 262, 271, 271, 278, 300, 301, 306, 317, 318, 359, 362, 366, 384, 422, 426, 430, 508, 526], "ζ = 3/4*": [-141, -113, -87, -31, -20, 56, 56, 71, 73, 75, 88, 95, 99, 109, 121, 128, 153, 157, 171, 186, 195, 210, 219, 236, 239, 255, 274, 281, 286, 296, 312, 319, 326, 332, 352, 365, 390, 428, 433, 451, 503, 520], "ζ = 3/2": [-151, -100, -97, 21, 37, 56, 59, 79, 95, 98, 98, 106, 107, 112, 150, 151, 157, 163, 176, 184, 193, 203, 214, 226, 246, 254, 262, 270, 290, 297, 309, 320, 324, 326, 357, 359, 400, 428, 429, 453, 493, 514]}, "(ζ, ζ, 0)": {"ζ = 0": [-127, -103, -91, -80, -59, 0, 0, 0, 66, 68, 68, 76, 78, 93, 129, 131, 151, 171, 172, 205, 205, 223, 234, 248, 262, 271, 271, 278, 300, 301, 306, 317, 318, 359, 362, 366, 384, 422, 426, 430, 508, 526], "ζ = 1/3*": [-135, -95, -37, 33, 55, 58, 67, 75, 79, 93, 96, 102, 111, 121, 134, 148, 158, 161, 174, 180, 189, 197, 204, 227, 231, 248, 263, 272, 279, 298, 308, 320, 334, 350, 357, 359, 398, 428, 431, 451, 496, 512], "ζ = 1/2": [-151, -100, -97, 21, 37, 56, 59, 79, 95, 98, 98, 106, 107, 112, 150, 151, 157, 163, 176, 184, 193, 203, 214, 226, 246, 254, 262, 270, 290, 297, 309, 320, 324, 326, 357, 359, 400, 428, 429, 453, 493, 514]}, "(0, 0, ζ)": {"ζ = 0": [-127, -127, -91, -91, -80, 0, 0, 0, 66, 68, 68, 76, 76, 78, 129, 129, 152, 171, 171, 205, 205, 208, 234, 248, 248, 271, 271, 285, 300, 300, 306, 317, 317, 362, 362, 366, 383, 424, 430, 430, 504, 534], "ζ = 3/4*": [-125, -125, -106, -73, -73, 34, 34, 45, 57, 70, 70, 86, 86, 87, 117, 117, 155, 179, 179, 194, 194, 205, 234, 234, 234, 277, 278, 278, 299, 299, 312, 316, 316, 339, 366, 366, 380, 430, 430, 442, 505, 530], "ζ = 3/2": [-133, -133, -128, -30, -30, 44, 52, 66, 66, 73, 73, 89, 89, 105, 118, 118, 160, 160, 161, 192, 192, 202, 226, 226, 231, 267, 283, 283, 297, 297, 317, 317, 317, 322, 371, 371, 381, 427, 427, 451, 506, 528]}}, "density_of_states": {"bin_width_cm-1": 40, "percent_of_modes": [3, 11, 11, 7, 8, 9, 8, 8, 9, 5, 5, 2, 4, 1], "percent_imaginary": 8.5}, "mean_frequency_cm-1": null, "zero_point_energy_meV_per_atom": null, "vibrational_entropy_J_per_K_mol_atoms": null, "isochoric_heat_capacity_J_per_K_mol_atoms": null}, "ground_state": {"method": "r²SCAN", "program": "our DFT code", "energy_above_hull_meV_per_atom": 148, "magnetic_order": "none"}, "notes_on_the_results": {"notes": ["There are imaginary modes at 4 of the 4 wavevectors that were calculated. The lowest calculated mode is 151i cm⁻¹ at q = (0, 1/2, 1). It has 97% of its kinetic energy on O, and moves the atoms mostly perpendicular to c. O moves furthest. So the crystal would distort at 0 K, unless zero-point motion prevents it. Heat can make such a structure stable, which harmonic phonons can't show.", "The sums over the modes don't count as values, since they need every mode to be real. With every imaginary mode, which is 8.5% of all, taken as a real one of the same size, the sums over the zone give a mean frequency of 220 cm⁻¹, a zero-point energy of 40.9 meV per atom, and at 298 K an entropy of 31.0 and a heat capacity of 22.2 J/(K·mol of atoms). The lowest gap in the spectrum runs from 371 to 380 cm⁻¹.", "The remaining notes are on the crystal's structure and ground state.", "The crystal lies 148 meV per atom above another structure of this formula, one from the Materials Project in space group C2/c."]}, "run_times": {"this_property": ["Our DFT code, r²SCAN single point (14 atoms, 128 k-points): 35 s on 4 vCPUs (Intel Xeon).", "Our DFT code, r²SCAN single point, 83 runs: from 8 s (14 atoms, 128 k-points) to 72 s (28 atoms, 64 k-points) on 16 vCPUs, summing to 49 min.", "Our DFT code, r²SCAN DFPT permittivity and Born charges with their ground state (14 atoms, 4×4×4 k-mesh, further k-points of its own for the field's response): 17 s on 16 vCPUs (Intel Xeon).", "phonopy, phonon spectrum and thermal properties from given force constants (14 atoms): 4 s on 4 vCPUs (Intel Xeon).", "phonopy, phonon density of states from given force constants (14 atoms): 1 s on 4 vCPUs (Intel Xeon).", "phonopy, phonon dispersion from given force constants (14 atoms): 1 s on 4 vCPUs (Intel Xeon).", "Together these used 13 vCPU-hours."]}}